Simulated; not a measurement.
{"series": "Ions by the loss of H from WHX2, in the gas", "what_changes": "the ligand X", "about": "These values are gathered from the members' own records, and the series may have further members that aren't given here. A pair of members is compared in the methods that have both. The methods disagree on it if two put it in opposite orders, each by more than any stated margin, and it's otherwise too close to tell if one is within that margin. Signs are counted likewise. A percentage is null where the mean size is within the margin. Agreement between methods doesn't show that they're right.", "quantities": [{"quantity": "the threshold at 0 K of dissociative attachment, with the electron on what is lost, in eV", "methods_and_checks": ["A threshold is the least energy that an electron has to bring for the parts at rest, with no barrier or resonance calculated, and a negative one means that the step gives out energy. Single points in PySCF, in a triple-zeta basis with diffuse functions (quadruple zeta for CCSD(T)), on ωB97X-D3(BJ) structures, with a shared spin–orbit shift and, unless the value is vertical, zero-point energy. A member may never have been made. Each ion has the lowest form that any start reached. Other isomers weren't searched for, and may lie lower. Thresholds of attachment aren't checked against measurements."], "members": [{"member": "e⁻ + WCp2H → WCp2 + H⁻ (X = Cp)", "ωB97M-V": 2.22, "PBE0-D3(BJ)": 2.37, "r²SCAN-D4": 2.35, "B2GP-PLYP-D3(BJ)": 2.54}, {"member": "e⁻ + WHF2 → WF2 + H⁻ (X = F)", "note": "The methods disagree on the spin of WF2: the singlet is lower in r²SCAN-D4, by up to 0.13 eV. The relaxed WF2 is taken as the triplet in every method. The methods disagree on the spin of WF2: the quintet is lower in r²SCAN-D4, by up to 0.09 eV. The relaxed WF2 is taken as the triplet in every method. Its own record has more doubts.", "ωB97M-V": 1.64, "PBE0-D3(BJ)": 2.14, "r²SCAN-D4": 2.25, "B2GP-PLYP-D3(BJ)": 1.93, "CCSD(T)": 1.79}, {"member": "e⁻ + WHCl2 → WCl2 + H⁻ (X = Cl)", "note": "The triplet of WCl2 lies too close to its quintet to be sure of its spin.", "ωB97M-V": 2.24, "PBE0-D3(BJ)": 2.3, "r²SCAN-D4": 2.27, "B2GP-PLYP-D3(BJ)": 2.43, "CCSD(T)": 2.23}], "agreement": {"margin": 0.05, "all methods": {"on_each_member's_sign": {"agree": 3, "disagree": 0}, "on_each_pair's_order": {"agree": 1, "disagree": 0, "too_close_to_tell": 2}}, "PBE0-D3(BJ) against ωB97M-V": {"on_each_member's_sign": {"agree": 3, "disagree": 0}, "on_each_pair's_order": {"agree": 2, "disagree": 0, "too_close_to_tell": 1}, "mean_difference": 0.237, "mean_absolute_difference_as_percent_of_the_mean_size": 11.6, "mean_absolute_difference_in_changes_between_members_as_percent_of_their_mean_size": 73.3}, "r²SCAN-D4 against ωB97M-V": {"on_each_member's_sign": {"agree": 3, "disagree": 0}, "on_each_pair's_order": {"agree": 1, "disagree": 0, "too_close_to_tell": 2}, "mean_difference": 0.257, "mean_absolute_difference_as_percent_of_the_mean_size": 12.6, "mean_absolute_difference_in_changes_between_members_as_percent_of_their_mean_size": 96.7}, "B2GP-PLYP-D3(BJ) against ωB97M-V": {"on_each_member's_sign": {"agree": 3, "disagree": 0}, "on_each_pair's_order": {"agree": 2, "disagree": 0, "too_close_to_tell": 1}, "mean_difference": 0.267, "mean_absolute_difference_as_percent_of_the_mean_size": 13.1, "mean_absolute_difference_in_changes_between_members_as_percent_of_their_mean_size": 21.7}, "CCSD(T) against ωB97M-V": {"on_each_member's_sign": {"agree": 2, "disagree": 0}, "on_each_pair's_order": {"agree": 1, "disagree": 0}, "mean_difference": 0.07, "mean_absolute_difference_as_percent_of_the_mean_size": 4.1, "mean_absolute_difference_in_changes_between_members_as_percent_of_their_mean_size": 26.7}}}, {"quantity": "the threshold at 0 K of dissociative ionisation, in eV", "methods_and_checks": ["A threshold is the least energy that an electron has to bring for the parts at rest, with no barrier or resonance calculated, and a negative one means that the step gives out energy. Single points in PySCF, in a triple-zeta basis with diffuse functions (quadruple zeta for CCSD(T)), on ωB97X-D3(BJ) structures, with a shared spin–orbit shift and, unless the value is vertical, zero-point energy. A member may never have been made. Each ion has the lowest form that any start reached. Other isomers weren't searched for, and may lie lower. The check that follows covers only the members that are marked as within it. On 16 measured thresholds of dissociative ionisation (of halomethanes, three hydrides and three carbonyls), ωB97M-V is off by a mean of 0.25 eV (2.1%), which passes the limit of 3% that was set beforehand, as do its trends."], "members": [{"member": "e⁻ + WCp2H → WCp2⁺ + H + 2 e⁻ (X = Cp)", "ωB97M-V": 8.72, "PBE0-D3(BJ)": 8.71, "r²SCAN-D4": 8.84, "B2GP-PLYP-D3(BJ)": 8.91}, {"member": "e⁻ + WHF2 → WF2⁺ + H + 2 e⁻ (X = F)", "note": "The doublet of WHF2 lies too close to its quartet to be sure of its spin.", "ωB97M-V": 11.16, "PBE0-D3(BJ)": 11.08, "r²SCAN-D4": 11.06, "B2GP-PLYP-D3(BJ)": 11.0, "CCSD(T)": 11.05}, {"member": "e⁻ + WHCl2 → WCl2⁺ + H + 2 e⁻ (X = Cl)", "ωB97M-V": 11.04, "PBE0-D3(BJ)": 10.9, "r²SCAN-D4": 10.87, "B2GP-PLYP-D3(BJ)": 10.86, "CCSD(T)": 10.93}], "agreement": {"margin": 0.05, "all methods": {"on_each_member's_sign": {"agree": 3, "disagree": 0}, "on_each_pair's_order": {"agree": 3, "disagree": 0}}, "PBE0-D3(BJ) against ωB97M-V": {"on_each_member's_sign": {"agree": 3, "disagree": 0}, "on_each_pair's_order": {"agree": 3, "disagree": 0}, "mean_difference": -0.0767, "mean_absolute_difference_as_percent_of_the_mean_size": 0.7, "mean_absolute_difference_in_changes_between_members_as_percent_of_their_mean_size": 5.3}, "r²SCAN-D4 against ωB97M-V": {"on_each_member's_sign": {"agree": 3, "disagree": 0}, "on_each_pair's_order": {"agree": 3, "disagree": 0}, "mean_difference": -0.05, "mean_absolute_difference_as_percent_of_the_mean_size": 1.3, "mean_absolute_difference_in_changes_between_members_as_percent_of_their_mean_size": 11.9}, "B2GP-PLYP-D3(BJ) against ωB97M-V": {"on_each_member's_sign": {"agree": 3, "disagree": 0}, "on_each_pair's_order": {"agree": 3, "disagree": 0}, "mean_difference": -0.05, "mean_absolute_difference_as_percent_of_the_mean_size": 1.7, "mean_absolute_difference_in_changes_between_members_as_percent_of_their_mean_size": 15.2}, "CCSD(T) against ωB97M-V": {"on_each_member's_sign": {"agree": 2, "disagree": 0}, "on_each_pair's_order": {"agree": 1, "disagree": 0}, "mean_difference": -0.11, "mean_absolute_difference_as_percent_of_the_mean_size": 1.0, "mean_absolute_difference_in_changes_between_members_as_percent_of_their_mean_size": 0.0}}}, {"quantity": "the threshold at 0 K of dissociative attachment, with the electron on what remains, in eV", "methods_and_checks": ["A threshold is the least energy that an electron has to bring for the parts at rest, with no barrier or resonance calculated, and a negative one means that the step gives out energy. Single points in PySCF, in a triple-zeta basis with diffuse functions (quadruple zeta for CCSD(T)), on ωB97X-D3(BJ) structures, with a shared spin–orbit shift and, unless the value is vertical, zero-point energy. A member may never have been made. Each ion has the lowest form that any start reached. Other isomers weren't searched for, and may lie lower. Thresholds of attachment aren't checked against measurements."], "members": [{"member": "e⁻ + WCp2H → WCp2⁻ + H (X = Cp)", "ωB97M-V": 2.64, "PBE0-D3(BJ)": 2.64, "r²SCAN-D4": 2.68, "B2GP-PLYP-D3(BJ)": 2.49}, {"member": "e⁻ + WHF2 → WF2⁻ + H (X = F)", "note": "The methods disagree on the spin of WF2⁻: the doublet is lower in r²SCAN-D4, by up to 0.04 eV. The relaxed WF2⁻ is taken as the quartet in every method. The doublet of WHF2 lies too close to its quartet to be sure of its spin.", "ωB97M-V": 1.46, "PBE0-D3(BJ)": 1.66, "r²SCAN-D4": 1.86, "B2GP-PLYP-D3(BJ)": 1.47, "CCSD(T)": 1.44}, {"member": "e⁻ + WHCl2 → WCl2⁻ + H (X = Cl)", "note": "The methods disagree on the spin of WCl2⁻: the sextet is lower in PBE0-D3(BJ) and r²SCAN-D4, by up to 0.41 eV. The relaxed WCl2⁻ is taken as the quartet in every method.", "ωB97M-V": 0.86, "PBE0-D3(BJ)": 1.1, "r²SCAN-D4": 1.31, "B2GP-PLYP-D3(BJ)": 0.91, "CCSD(T)": 0.88}], "agreement": {"margin": 0.05, "all methods": {"on_each_member's_sign": {"agree": 3, "disagree": 0}, "on_each_pair's_order": {"agree": 3, "disagree": 0}}, "PBE0-D3(BJ) against ωB97M-V": {"on_each_member's_sign": {"agree": 3, "disagree": 0}, "on_each_pair's_order": {"agree": 3, "disagree": 0}, "mean_difference": 0.147, "mean_absolute_difference_as_percent_of_the_mean_size": 8.9, "mean_absolute_difference_in_changes_between_members_as_percent_of_their_mean_size": 13.5}, "r²SCAN-D4 against ωB97M-V": {"on_each_member's_sign": {"agree": 3, "disagree": 0}, "on_each_pair's_order": {"agree": 3, "disagree": 0}, "mean_difference": 0.297, "mean_absolute_difference_as_percent_of_the_mean_size": 17.9, "mean_absolute_difference_in_changes_between_members_as_percent_of_their_mean_size": 23.0}, "B2GP-PLYP-D3(BJ) against ωB97M-V": {"on_each_member's_sign": {"agree": 3, "disagree": 0}, "on_each_pair's_order": {"agree": 3, "disagree": 0}, "mean_difference": -0.03, "mean_absolute_difference_as_percent_of_the_mean_size": 4.2, "mean_absolute_difference_in_changes_between_members_as_percent_of_their_mean_size": 11.2}, "CCSD(T) against ωB97M-V": {"on_each_member's_sign": {"agree": 2, "disagree": 0}, "on_each_pair's_order": {"agree": 1, "disagree": 0}, "mean_difference": 0.0, "mean_absolute_difference_as_percent_of_the_mean_size": 1.7, "mean_absolute_difference_in_changes_between_members_as_percent_of_their_mean_size": 6.7}}}]}